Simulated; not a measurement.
{"formula": "FeTiWO6", "space_group": "P4_2nm", "property": "magnetic ground state among collinear orders", "method": {"name": "r²SCAN+U (U = 2.5 eV on Fe, 1.4 eV on Ti and 3 eV on W)", "program": "dft", "known_error": "On oxides and halides with a U in our tests, it told rightly whether a magnet has a net moment or is an antiferromagnet in 158 of 184, missed measured ordered moments by 0.3 μB on average, and gave an order to 10 of 11 that really have none. Its competing phases and elements may have used one too. Put on one zero, their energies agreed within 0.13 meV per atom in nine of ten, but about one magnetic run in fifty ended in another state."}, "notes": ["The moments are spins alone, and a site's is that within a sphere whose radius is about 0.4 of its atom's shortest bond.", "The values with spin–orbit coupling rest on a further run, with no atom moved and the spins started along c. All the others leave it out.", "In our tests on oxides, the gap in r²SCAN with a U missed measured ones by 0.5 eV on average, and was about as often too wide as too narrow."], "caution": "Some of these results are doubtful; see the notes after them.", "structure": {"cell": {"a": 4.691, "c": 8.964}, "sites": [["Fe", "2a", 0, 0, 0], ["Ti", "2a", 0, 0, 0.3294], ["W", "2a", 0, 0, 0.6687], ["O", "4c", 0.1867, 0.1867, 0.5022], ["O", "4c", 0.2066, 0.2066, 0.8152], ["O", "4c", 0.2109, 0.2109, 0.1779]], "relaxed_in": "r²SCAN+U (U = 2.5 eV on Fe, 1.4 eV on Ti and 3 eV on W)", "starting_structure": "a calculated one from the Alexandria database"}, "values": {"magnetic_order": "antiferromagnetic", "kind_of_order_is_decided_in_this_method": true, "net_moment_μB_per_formula_unit": 0.0, "site_moments_μB": {"Fe": [3.47, -3.47]}, "with_spin_orbit": {"sizes_of_spin_moments_μB": {"Fe": 3.47}}, "without_it_on_the_same_k_points": {"sizes_of_spin_moments_μB": {"Fe": 3.47}}, "list_of_orders": [{"order": "the ground state's order (spins opposed in half of the Fe–Fe pairs at 4.69 Å and half at 5.58 Å)", "energy_meV_per_magnetic_atom": -2.5}, {"order": "parallel spins", "energy_meV_per_magnetic_atom": 0}, {"order": "spins opposed in none of the Fe–Fe pairs at 4.69 Å and half at 5.58 Å", "energy_meV_per_magnetic_atom": 0.8}, {"order": "spins opposed in all of the Fe–Fe pairs at 4.69 Å and half at 5.58 Å", "energy_meV_per_magnetic_atom": 1.4}]}, "ground_state": {"method": "r²SCAN+U", "program": "dft", "energy_above_hull_meV_per_atom": 33}, "notes_on_the_results": {"notes": ["By their coarse meshes of k-points, the list's energies can be several meV off.", "Spins are opposed in half of the Fe–Fe pairs at 4.69 Å and in half at 5.58 Å. The spins form (100) layers 2.3 Å apart, two up and two down.", "This is the lowest state found from eight collinear starts. The list's distances and energies, per Fe, are from rougher runs with fewer k-points, on the structure relaxed from parallel spins. With the full k-points, and relaxed only where that promised a gain, this state lies 2.5 meV per Fe below parallel spins. Relaxing this order promised next to no gain, so its structure is the one to which the parallel start relaxed. The list leaves out further states, from +1.7 up.", "The electrons with a U may settle in several states, and this is the lowest that a search found in this cell."]}}